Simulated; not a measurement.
{"formula": "BaCaTiO4", "space_group": "P2_1/m", "property": "band gap under pressure", "method": {"name": "r²SCAN, from cells of slightly less and more volume with the shape and atoms relaxed, at 0 K", "program": "dft", "known_error": "In our tests of r²SCAN on nine mostly stiff crystals without moments, the gap's dE/d ln V was on average 1.0 eV from the measured one and its dE/dP 7 meV per GPa, though a soft crystal's error per GPa can be many times that."}, "notes": ["The remaining notes are on the crystal's structure and ground state.", "In a wide-gap oxide of Ti, V, Nb, Ta, Mo or W, the gap in r²SCAN is typically 0 to 15% below the measured edge of absorption, by our tests."], "caution": "Some of these results are doubtful; see the notes after them.", "structure": {"cell": {"a": 5.854, "b": 5.942, "c": 7.116, "beta": 108.02}, "sites": [["Ba", "2e", 0.2229, 0.25, 0.4374], ["Ca", "2e", 0.3132, 0.25, 0.9643], ["Ti", "2e", 0.7648, 0.25, 0.831], ["O", "2e", 0.9528, 0.25, 0.6696], ["O", "2e", 0.9672, 0.25, 0.0759], ["O", "4f", 0.4497, 0.5173, 0.2122]], "relaxed_in": "r²SCAN", "starting_structure": "a calculated one from the Alexandria database"}, "values": {"gap_slope_with_pressure_meV_per_GPa": null, "gap_slope_with_log_volume_eV": null, "least_direct_gap_slope_with_log_volume_eV": null, "hydrostatic_bulk_modulus_GPa": 54.8}, "ground_state": {"method": "r²SCAN", "program": "dft", "energy_above_hull_meV_per_atom": 98, "band_gap_eV": 4.75, "magnetic_order": "none"}, "notes_on_the_results": {"notes": ["With 2% less and more volume (steps of 0.02 in ln V), and the shape and atoms relaxed, the pressure changes by +1.14 and −1.05 GPa, which is a bulk modulus of 54.8 GPa. Each 1% of volume changes a by 0.29%, b by 0.56% and c by 0.09%, and the angles too.", "The r²SCAN gap changes by +72 meV when squeezed and by −82 meV when stretched. Those make no single slope. The squeezed side alone gives a dE/d ln V of −3.60 eV and the stretched side −4.11, and neither counts as a result.", "The least direct gap changes by +17 meV when squeezed and by −86 meV when stretched. Those make no single slope. The squeezed side alone gives a dE/d ln V of −0.87 eV and the stretched side −4.28, and neither counts as a result.", "In this method a strain lowers the structure's energy, so it is mechanically unstable, and these results are for it with its symmetry kept."]}, "run_times": {"this_property": ["r²SCAN relaxation in a fixed cell, 7 runs (14 atoms, 160 k-points): from 10 s (3 steps) to 24 s (6 steps) on 16 vCPUs, summing to 1.9 min.", "r²SCAN single point with band energies, 3 runs (14 atoms, 40 k-points, bands at 47 k-points): 15 to 16 s each on 4 vCPUs (AMD EPYC), summing to 47 s.", "Together these used 34 vCPU-minutes."]}}